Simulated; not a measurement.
{"series": "Guests making the same hops into vacancies of amorphous Ta₇₅Si₂₅, in which only the guest changes", "guest": "Y", "host": "amorphous Ta₇₅Si₂₅", "what": "One Y atom on a site of Ta, hopping into a vacancy of that site's element beside it. A real glass needn't diffuse by vacancies, which can close up, above all when it's warm.", "method": "Plane-wave PAW DFT in our DFT code, in neutral cells at the host's own lattice, with a Gaussian smearing of 0.1 eV and no vibrational terms. r²SCAN relaxed the atoms to about 0.025 eV/Å, and ran climbing-image elastic bands to 0.06, at the one k-point (¼, ¼, ¼) and without the program's default test that a top has only one unstable direction. Its energies are single points with a search for lower electronic states, on a shifted 2×2×2 mesh, with a smooth cutoff centred on 510 eV, and are extrapolated to no smearing. PBEsol and RPBE have the same structures, scaled to the host's volume in that functional, with no relaxation or search of their own, so a very low barrier can come out negative. They start from r²SCAN's state, or for a foreign guest from V to Ni afresh, with a moment on it.", "search": "The learned potential PET-MAD-S 1.6 tried 24 random vacancies, each with up to three of its nearest like atoms. 19 stayed open at both ends of a hop with a barrier, and each took its easiest such hop. r²SCAN ran 12 of them for the host's own atom, and these are among those that it confirmed. So they aren't a fair sample of all its sites, and probably favour that atom over a guest. A guest starts from that atom's band. The potential also relaxed three bowed paths for it, and r²SCAN ran the lowest that went another way, if that was about as low. Other neighbours' hops, and the vacancy's way back round the guest, weren't tried.", "definitions": "The substitution energy is that of exchanging a host atom for the guest, with both elements as reservoirs. It and the binding count from any lower state to which the host relaxed once its atom was put back (host_settled_by_eV). A vacancy's formation energy is against its own element too. The binding is positive where the guest makes the vacancy cheaper to form. The barrier is the path's top over its start. The activation over the host's own atom is the guest's barrier, less that atom's on the same hop and less the binding. An element's reference is its crystal, relaxed in each functional: hexagonal close-packed Y (μB an atom: 0.7 in r²SCAN, though the real metal is no magnet); body-centred cubic Ta. A rate is (kT/h) exp(−barrier/kT), with that prefactor assumed, for a guest that is already at the start. It ignores the hop back, and so is no rate of diffusion. Neighbours lie within 0.45 Å of the sum of the two covalent radii. Charges and volumes are Bader's, and are null where the program warned of unstable basins at or beside the guest, and for Be, whose charges proved erratic. Moments are Hirshfeld's, and in a host that is otherwise no magnet a small one on the cell alone may be an artefact. atoms_near lists those within 3.6 Å of the guest, by their x, y and z from it in Å. band is at the one k-point, and gives each image's distance of the guest from its start in Å, and its energy in eV. Of the other bands, an unfinished one was usually stopped as too high, so its top is no saddle, and one to no well ends under 0.05 eV below its top. band's_warnings are the program's own codes. estimated_change_at_a_relaxed_volume_eV comes from the pressures and the bulk modulus, and isn't included in any value.", "lab_check": "This sort of host hasn't been checked. In metallic glasses, changes between guests in the main method's mean activation over the host's own atom missed those in measured activation energies of diffusion by 105% of their size.", "known_errors": "Sites differ, and one guest's barriers in one host scatter by a median 60% of their mean. A missed path leaves a barrier too high. Twice as many bowed paths from another seed moved 48 barriers by a mean of 0.000 eV (0.0% of their mean size). Going from the one k-point to the mesh moved 1309 barriers of voids and vacancies by a mean of 0.05 eV (5% of their mean size), and a 3×3×3 mesh then moved 16 voids' barriers by a mean of 0.02 eV (1% of their mean size). VASP's r²SCAN, on the same structures, differed from 23 barriers by a mean of 0.005 eV (0.5% of their mean size). The test of a top's order left 13 voids' barriers unchanged, 12 of them in metallic glasses. Three more, in trial cells of nitrides, gave no comparison, as the repeat found a lower start. No larger cell was tried.", "the_host": {"cells": "3 periodic cells with no surface, chosen from four or five for a low energy and no strong Bragg peak, though so small a cell can be partly ordered or demixed. Learned potentials quenched them from the melt (NEP89, under 1 GPa, at about 4 and 60 K/ps). The learned PET-MAD-S 1.6 annealed each briefly and kept whichever of 770 or more local disturbances, swaps of unlike atoms among them, lowered it, and r²SCAN relaxed it to about zero stress. Such a glass can still settle further, and a deposited film can be more porous, less pure or crystalline.", "atoms_in_a_cell": {"Si": 25, "Ta": 75}, "in_r²SCAN_without_spin": {"density_g_cm3": 13.92, "one_cell's_rough_bulk_modulus_GPa": 210, "states_at_the_Fermi_level_per_eV_and_atom": 0.59, "mean_Bader_charges_e": {"Si": -1.31, "Ta": 0.44}}}, "over_the_hops": {"on_Ta_sites": {"substitution_energy_eV": {"count": 4, "mean": {"r²SCAN": 2.0, "PBEsol": 1.71, "RPBE": 1.82}, "r²SCAN's_range": [1.74, 2.37], "r²SCAN's_standard_error": 0.14, "methods'_agreement_beyond_0.05_eV": {"on_each_member's_sign": {"agree": 4, "disagree": 0}, "on_each_pair's_order": {"agree": 6, "disagree": 0}}}, "binding_to_the_vacancy_eV": {"count": 1, "mean": {"r²SCAN": 1.03, "PBEsol": 0.92, "RPBE": 0.93}, "methods'_agreement_beyond_0.05_eV": {"on_each_member's_sign": {"agree": 1, "disagree": 0}}}, "barrier_eV": {"count": 1, "mean": {"r²SCAN": 0.37, "PBEsol": 0.35, "RPBE": 0.36}, "methods'_agreement_beyond_0.05_eV": {"on_each_member's_sign": {"agree": 1, "disagree": 0}}}, "activation_over_the_host's_own_atom_eV": {"count": 1, "mean": {"r²SCAN": -1.49, "PBEsol": -1.33, "RPBE": -1.35}, "methods'_agreement_beyond_0.05_eV": {"on_each_member's_sign": {"agree": 1, "disagree": 0}}}}}, "hops": [{"hop": 1, "cell": 1, "between_sites_of": "Ta", "no_barrier": "From both sites the guest relaxed to within 1 Å of one place, so it makes no hop between them.", "no_binding": "The guest's places with and without the vacancy are 1.6 Å apart, so the difference between two sites might count as binding.", "doubts": ["At the start, the guest lies over 1 Å from its place in the hop of the host's own atom."], "substitution_energy_eV": {"r²SCAN": 2.01, "PBEsol": 1.71, "RPBE": 1.85}, "barrier_of_the_host's_own_atom_eV": {"r²SCAN": 0.08, "PBEsol": 0.02, "RPBE": 0.08}, "vacancy's_formation_energy_with_no_guest_eV": {"r²SCAN": 2.82, "PBEsol": 2.83, "RPBE": 2.61}, "in_r²SCAN": {"with_no_vacancy": {"distance_from_the_site_Å": 0.5, "neighbours": {"Si": {"count": 3, "shortest_Å": 2.82, "mean_Å": 3.04}, "Ta": {"count": 10, "shortest_Å": 2.86, "mean_Å": 3.09}}, "charge_e": 1.21, "volume_Å³": 14.2, "moment_μB": 0.0}, "at_the_start": {"neighbours": {"Si": {"count": 3, "shortest_Å": 2.74, "mean_Å": 2.87}, "Ta": {"count": 11, "shortest_Å": 2.97, "mean_Å": 3.41}}, "charge_e": 1.49, "volume_Å³": 15.5, "moment_μB": 0.0, "atoms_near": "Si 2.46 0.55 -1.08; Si -2.08 -0.29 -1.80; Ta -2.69 -1.04 0.75; Ta -0.40 -0.02 2.97; Ta 0.47 1.86 -2.42; Si 1.52 -1.63 2.17; Ta 1.67 2.70 0.67; Ta -0.56 -2.91 1.57; Ta 3.01 0.31 1.52; Ta -1.71 -2.87 -0.96; Ta 2.76 -2.21 -0.16"}}}, {"hop": 2, "cell": 1, "between_sites_of": "Ta", "no_barrier": "From both sites the guest relaxed to within 1 Å of one place, so it makes no hop between them.", "no_binding": "The guest's places with and without the vacancy are 2.6 Å apart, so the difference between two sites would count as binding.", "doubts": ["At the start, the guest lies over 1 Å from its place in the hop of the host's own atom."], "substitution_energy_eV": {"r²SCAN": 1.74, "PBEsol": 1.47, "RPBE": 1.5}, "barrier_of_the_host's_own_atom_eV": {"r²SCAN": 0.61, "PBEsol": 0.51, "RPBE": 0.55}, "vacancy's_formation_energy_with_no_guest_eV": {"r²SCAN": 3.33, "PBEsol": 3.31, "RPBE": 3.03}, "in_r²SCAN": {"with_no_vacancy": {"distance_from_the_site_Å": 0.0, "neighbours": {"Si": {"count": 3, "shortest_Å": 2.62, "mean_Å": 2.68}, "Ta": {"count": 12, "shortest_Å": 2.9, "mean_Å": 3.27}}, "charge_e": 1.35, "volume_Å³": 13.6, "moment_μB": 0.0}, "at_the_start": {"neighbours": {"Si": {"count": 3, "shortest_Å": 2.75, "mean_Å": 2.86}, "Ta": {"count": 10, "shortest_Å": 2.94, "mean_Å": 3.22}}, "charge_e": 1.43, "volume_Å³": 14.6, "moment_μB": 0.0, "atoms_near": "Si -1.94 -1.74 0.88; Si -1.62 2.02 -1.17; Ta 1.98 1.45 1.61; Si 1.71 -2.31 -0.87; Ta -0.14 0.55 -3.04; Ta -0.74 2.73 1.30; Ta -1.26 -2.49 -1.45; Ta 1.12 2.52 -1.57; Ta 2.86 0.16 -1.44; Ta 2.81 -1.11 1.15; Ta 0.47 -2.83 1.55; Ta -3.10 0.90 0.58"}}}, {"hop": 3, "cell": 2, "between_sites_of": "Ta", "no_barrier": "From both sites the guest relaxed to within 1 Å of one place, so it makes no hop between them.", "no_binding": "The guest's places with and without the vacancy are 2.7 Å apart, so the difference between two sites would count as binding.", "doubts": ["At the start, the guest lies over 1 Å from its place in the hop of the host's own atom."], "substitution_energy_eV": {"r²SCAN": 2.37, "PBEsol": 2.04, "RPBE": 2.23}, "barrier_of_the_host's_own_atom_eV": {"r²SCAN": 0.41, "PBEsol": 0.32, "RPBE": 0.41}, "vacancy's_formation_energy_with_no_guest_eV": {"r²SCAN": 3.22, "PBEsol": 3.25, "RPBE": 3.02}, "in_r²SCAN": {"with_no_vacancy": {"distance_from_the_site_Å": 0.2, "neighbours": {"Si": {"count": 1, "shortest_Å": 2.63, "mean_Å": 2.63}, "Ta": {"count": 12, "shortest_Å": 2.61, "mean_Å": 3.09}}, "charge_e": 1.07, "volume_Å³": 13.9, "moment_μB": 0.0}, "at_the_start": {"neighbours": {"Si": {"count": 3, "shortest_Å": 2.83, "mean_Å": 2.9}, "Ta": {"count": 11, "shortest_Å": 2.79, "mean_Å": 3.23}}, "charge_e": 1.36, "volume_Å³": 14.5, "moment_μB": 0.0, "atoms_near": "Ta -0.26 0.19 -2.77; Si -1.56 2.12 -1.05; Si -2.43 -1.21 1.07; Si 1.22 -0.60 2.62; Ta -1.14 0.41 2.71; Ta -0.25 -2.49 1.72; Ta 2.59 -1.43 0.70; Ta 1.99 1.70 1.57; Ta -1.82 -2.30 -1.28; Ta 1.08 2.73 -1.42; Ta 3.08 0.59 -1.20; Ta -0.72 3.16 1.20; Ta -2.92 0.12 -1.96"}}}, {"hop": 4, "cell": 3, "between_sites_of": "Ta", "barrier_eV": {"r²SCAN": 0.37, "PBEsol": 0.35, "RPBE": 0.36}, "end_over_start_eV": {"r²SCAN": 0.11, "PBEsol": 0.1, "RPBE": 0.11}, "substitution_energy_eV": {"r²SCAN": 1.88, "PBEsol": 1.62, "RPBE": 1.68}, "binding_to_the_vacancy_eV": {"r²SCAN": 1.03, "PBEsol": 0.92, "RPBE": 0.93}, "activation_over_the_host's_own_atom_eV": {"r²SCAN": -1.49, "PBEsol": -1.33, "RPBE": -1.35}, "barrier_of_the_host's_own_atom_eV": {"r²SCAN": 0.83, "PBEsol": 0.76, "RPBE": 0.78}, "vacancy's_formation_energy_with_no_guest_eV": {"r²SCAN": 1.88, "PBEsol": 1.84, "RPBE": 1.73}, "log10_of_the_hop's_rate_per_s": {"100 °C": {"r²SCAN": 7.8, "PBEsol": 8.2, "RPBE": 8.1, "spread": 0.4}, "400 °C": {"r²SCAN": 10.4, "PBEsol": 10.5, "RPBE": 10.5, "spread": 0.1}}, "in_r²SCAN": {"with_no_vacancy": {"distance_from_the_site_Å": 0.2, "neighbours": {"Si": {"count": 4, "shortest_Å": 2.64, "mean_Å": 2.76}, "Ta": {"count": 11, "shortest_Å": 2.71, "mean_Å": 3.25}}, "charge_e": 1.26, "volume_Å³": 13.5, "moment_μB": 0.0}, "at_the_start": {"neighbours": {"Si": {"count": 4, "shortest_Å": 2.6, "mean_Å": 2.79}, "Ta": {"count": 11, "shortest_Å": 2.87, "mean_Å": 3.37}}, "charge_e": 1.39, "volume_Å³": 14.4, "moment_μB": 0.0, "atoms_near": "Si -0.08 -0.52 2.54; Si -0.10 -0.55 -2.56; Ta -2.56 -0.23 1.28; Si 2.86 0.53 0.15; Si -0.38 2.71 -1.33; Ta 2.27 -1.49 -1.41; Ta 1.32 2.78 0.58; Ta -2.77 0.65 -1.38; Ta 1.95 1.38 -2.11; Ta -1.69 2.60 1.03; Ta 2.07 -1.90 1.73"}, "at_the_top": {"neighbours": {"Si": {"count": 3, "shortest_Å": 2.6, "mean_Å": 2.9}, "Ta": {"count": 12, "shortest_Å": 2.76, "mean_Å": 3.41}}, "charge_e": 1.35, "volume_Å³": 15.0, "moment_μB": 0.0, "atoms_near": "Si 0.19 0.44 -2.56; Si 0.37 0.54 2.54; Ta -2.25 0.84 1.37; Ta 2.57 -0.57 -1.38; Ta 0.90 -2.91 -0.10; Ta -2.33 1.60 -1.39; Ta 2.47 -0.97 1.77; Ta -2.01 -1.07 -2.48; Ta -0.04 -2.06 2.68; Si 3.15 1.42 0.19"}, "moving_most_across_the_top": "the guest", "at_the_end": {"neighbours": {"Si": {"count": 3, "shortest_Å": 2.71, "mean_Å": 2.93}, "Ta": {"count": 11, "shortest_Å": 2.83, "mean_Å": 3.24}}, "charge_e": 1.36, "volume_Å³": 14.6, "moment_μB": 0.0}, "jump_Å": 1.79, "neighbours_left_behind": 7, "other_atoms_that_moved_over_1_Å": [], "band": [[0.0, 0.0], [0.2, 0.03], [0.4, 0.15], [0.7, 0.26], [1.0, 0.31], [1.2, 0.29], [1.6, 0.11], [1.8, 0.05]], "moved_with_spin": false, "rise_in_the_cell's_pressure_from_start_to_top_GPa": 0.07, "estimated_change_at_a_relaxed_volume_eV": {"barrier": 0.0}}}], "run_times": ["r²SCAN relaxations and elastic bands in our DFT code, for a hop into a vacancy, 3 runs (99 atoms): 36 to 43 s each on one H200.", "searches for lower electronic states, and single points in r²SCAN, PBEsol and RPBE, in our DFT code, 6 runs (99 to 100 atoms): 44 to 132 s each on one H200.", "a search for paths on the learned potential PET-MAD-S 1.6, 4 runs (99 atoms): 36 to 338 s each on 4 vCPUs (Intel Xeon).", "r²SCAN relaxations and elastic bands in our DFT code, for a hop into a vacancy, 5 runs (99 atoms): 22 to 42 s each on one H100.", "searches for lower electronic states, and single points in r²SCAN, PBEsol and RPBE, in our DFT code, 9 runs (99 to 100 atoms): 50 to 134 s each on one H100.", "r²SCAN relaxations in our DFT code, of a guest on the host's site, 4 runs (100 atoms): 273 to 409 s each on 8 vCPUs (AMD EPYC 9755).", "r²SCAN relaxation of an element's crystal in our DFT code, 2 runs (1 to 2 atoms): 11 to 22 s each on 8 vCPUs (AMD EPYC).", "PBEsol relaxation of an element's crystal in our DFT code, 2 runs (1 to 2 atoms): 8 to 14 s each on 8 vCPUs (AMD EPYC).", "RPBE relaxation of an element's crystal in our DFT code, 2 runs (1 to 2 atoms): 9 to 13 s each on 8 vCPUs (AMD EPYC)."]}